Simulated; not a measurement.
{"formula": "CaMgSi2O6", "space_group": "C2/c", "property": "dielectric response", "method": {"name": "r²SCAN perturbation theory, at 0 K", "program": "dft", "known_error": "In our tests against measurements, in r²SCAN, electronic permittivities of main-group and closed-shell compounds were typically 4% too high (65 crystals), and static ones under 20 were 4% off (85, mostly measured at room temperature)."}, "notes": ["The indices and the reflectance, at normal incidence, hold well below the gap and above the vibrations, and the polarisability is by Clausius and Mossotti's relation. A single permittivity is a mean over directions, and the single index and the reflectance follow from the mean electronic permittivity. The principal indices are listed lowest first, and the birefringence is their spread.", "Tensors have x along a and y in the plane of a and b, and a Born tensor is that of the atom at its site's listed position, with a row for each direction of the field. An element's sites are numbered in the structure's order.", "The listed frequencies are harmonic, at Γ and transverse, with each degenerate set given once. Stability away from Γ wasn't calculated.", "The remaining notes are on the crystal's structure and ground state.", "The gap in r²SCAN is typically 20 to 30% too narrow, by our tests."], "values": {"static_permittivity": 6.64, "electronic_permittivity": 2.64, "ionic_permittivity": 3.99, "refractive_index": 1.63, "principal_refractive_indices": [1.614, 1.625, 1.639], "birefringence": 0.026, "reflectance_below_the_gap": 0.057, "electronic_polarisability_Å3_per_formula_unit": 10.6, "static_permittivity_tensor": [[6.83, 0, 0.27], [0, 6.98, 0], [0.27, 0, 6.1]], "electronic_permittivity_tensor": [[2.6, 0, 0], [0, 2.64, 0], [0, 0, 2.69]], "born_charges_e": [{"site": "Ca", "mean": 2.37, "tensor": [[2.23, 0, -0.03], [0, 2.46, 0], [-0.04, 0, 2.41]]}, {"site": "Mg", "mean": 2.0, "tensor": [[1.95, 0, 0.12], [0, 2.01, 0], [0.09, 0, 2.03]]}, {"site": "Si", "mean": 3.23, "tensor": [[3.17, 0.23, -0.1], [0.04, 3.02, 0.22], [-0.07, 0.12, 3.51]]}, {"site": "O1", "mean": -1.76, "tensor": [[-1.61, -0.56, -0.05], [-0.55, -2.11, -0.21], [-0.07, -0.18, -1.57]]}, {"site": "O2", "mean": -1.83, "tensor": [[-2.17, 0.04, -0.3], [0.1, -1.52, 0.02], [-0.28, 0.02, -1.78]]}, {"site": "O3", "mean": -1.82, "tensor": [[-1.48, 0.33, 0.41], [0.31, -1.62, -0.75], [0.39, -0.79, -2.38]]}], "infrared_active_frequencies_cm-1": [56, 157, 169, 248, 252, 266, 276, 297, 306, 334, 399, 409, 423, 425, 471, 481, 504, 515, 584, 613, 739, 883, 919, 955, 1016, 1020, 1039], "permittivity_that_each_adds": [0.33, 0.52, 0.14, 0.02, 0.13, 0.45, 0.33, 0.01, 0.01, 0.31, 0.2, 0.03, 0.0, 0.2, 0.08, 0.04, 0.36, 0.05, 0.04, 0.11, 0.0, 0.09, 0.18, 0.19, 0.06, 0.02, 0.09], "other_optical_frequencies_cm-1": [76, 80, 119, 161, 170, 179, 202, 259, 259, 277, 298, 307, 338, 353, 368, 413, 469, 476, 508, 519, 552, 603, 628, 733, 872, 956, 975, 998, 1006, 1031], "highest_polar_longitudinal_frequency_cm-1": 1120}, "measured": ["Measured: highest zone-centre phonon 1074 cm⁻¹ (powder, FTIR absorption peak).", "Measured: refractive index 1.695 (powder, white light).", "Measured: refractive index 1.67 (diopside, at 589 nm, single listed index).", "Measured: size of the birefringence 0.029 (diopside, single crystal, natural gem mineral).", "Measured: size of the birefringence 0.029 (diopside, at 589 nm).", "Measured: static permittivity 7.16 (diopside, 60 Hz, 250 mesh powder in liquid, powder in dielectric liquid).", "Measured: static permittivity 8.3 (monoclinic C2/c, ceramic, at 8-12 GHz, corrected for porosity).", "Measured: static permittivity 8.6 (diopside)."], "structure": {"cell": {"a": 10.012, "b": 9.699, "c": 5.505, "beta": 110.84}, "sites": [["Ca", "4e", 0, 0.107, 0.25], ["Mg", "4e", 0, 0.7601, 0.25], ["Si", "8f", 0.1996, 0.417, 0.1987], ["O", "8f", 0.1143, 0.2751, 0.1114], ["O", "8f", 0.1272, 0.096, 0.6861], ["O", "8f", 0.1547, 0.4882, 0.4315]], "relaxed_in": "r²SCAN", "starting_structure": "a calculated one from the Materials Project"}, "ground_state": {"method": "r²SCAN", "program": "dft", "energy_above_hull_meV_per_atom": 80, "magnetic_order": "none"}, "notes_on_the_results": {"notes": ["Of the 3.99 that the ions add to the mean permittivity, 0.52 comes from the vibration at 157 cm⁻¹ (kinetic energy 71% O and 13% Ca), 0.45 from that at 266 cm⁻¹ (39% Ca, 25% O, 23% Mg and 13% Si) and 0.36 from that at 504 cm⁻¹ (65% O and 27% Si). The lowest vibration that adds 0.1 or more is at 56 cm⁻¹ (87% O), and adds 0.33. The polar vibrations' mean frequency, weighted by what each adds and taken over inverse squares, is 162 cm⁻¹.", "The lowest optical vibration's kinetic energy is 87% O, and the highest one's 60% O and 40% Si.", "The structure's symmetry forbids piezoelectricity.", "The remaining notes are on the crystal's structure and ground state.", "The crystal lies 80 meV per atom above another structure of this formula, a measured one (COD 1000007) in space group C2/c too but with its atoms arranged differently."]}, "run_times": {"this_property": ["r²SCAN DFPT Γ-point phonons, permittivity and Born charges with their ground state (20 atoms, 36 k-points, further k-points of its own for the field's response): 26 s on 16 vCPUs (AMD EPYC)."]}}